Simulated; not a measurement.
{"formula": "Ba3SnO", "space_group": "Imma", "property": "Mössbauer parameters", "of": {"nucleus": "119Sn"}, "method": {"name": "r²SCAN+rVV10", "program": "dft", "known_error": "In our tests its isomer shifts missed 27 measured ones by 0.12 mm/s on average, and its splittings were typically a quarter off, and too large for tin(II)."}, "notes": ["The parameters are for atoms at rest. Velocities are for the γ ray of 23.87 keV. The splitting has the sign of eQVzz, for the excited level's tabulated quadrupole moment Q of −132 mb (Stone, IAEA, INDC(NDS)-0833, 2021).", "The isomer shift is against CaSnO₃ or SnO₂, from the density at the nucleus by a straight line that is fitted to the measured shifts of 27 sites. How well it ranks similar crystals hasn't been tested.", "Spin–orbit coupling is left out, which can move the gradients at and beside Sn. In our tests it moved some heavy elements' by next to nothing, and Bi's in Bi₂Se₃ by over half.", "Where the asymmetry is near 1, the signs and Vzz's axis say little."], "caution": "The crystal's structure or ground state is in some doubt; see the notes after the results.", "values": {"sites": {"Sn": {"isomer_shift_mm_per_s": 1.83, "quadrupole_splitting_mm_per_s": -0.01, "Vzz_1e21_V_per_m2": 0.135, "asymmetry": 0.93, "Vzz_axis": "along b"}}}, "structure": {"cell": {"a": 7.687, "b": 10.868, "c": 7.695}, "sites": [["Ba", "4e", 0, 0.25, 0.0229], ["Ba", "8g", 0.25, 0.5115, 0.25], ["Sn", "4e", 0, 0.25, 0.5002], ["O", "4a", 0, 0, 0]], "relaxed_in": "r²SCAN+rVV10", "starting_structure": "a calculated one from the Alexandria database"}, "ground_state": {"method": "r²SCAN+rVV10", "program": "dft", "energy_above_hull_meV_per_atom": 0, "magnetic_order": "none"}, "notes_on_the_results": {"notes": ["By Löwdin's projections, Sn's valence shell holds 1.38 s and 3.19 p electrons, of which the p orbital along the axis of Vzz holds 1.06 electrons, and the two across it 1.06 each on average. These counts move charge from anions to cations, so they compare only between sites with like neighbours, and to about 0.03 electron. In our tests an imbalance of under 0.2 electron followed the gradient poorly. In a few test crystals an s electron was worth about +3.6 mm/s of shift, and a p electron −0.4.", "The remaining notes are on the crystal's structure and ground state.", "The ground state's bands, in r²SCAN+rVV10, touch or overlap only slightly, and that functional can close a real gap."]}, "run_times": {"this_property": ["r²SCAN+rVV10 single point with electric field gradients, 2 runs (10 atoms): 14 s (576 k-points) and 20 s (11×11×11 k-mesh) on 16 vCPUs (AMD EPYC).", "r²SCAN+rVV10 single point (10 atoms, 300 k-points): 11 s on 16 vCPUs (AMD EPYC).", "Together these used 12 vCPU-minutes."]}}